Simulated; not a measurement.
{"formula": "Nb2RuPt6", "space_group": "C2/m", "property": "orbital make-up of the electronic states", "method": {"name": "r²SCAN, with Löwdin's projections of the states", "program": "our DFT code", "known_error": "In our tests on 61 crystals, our DFT code and VASP agreed within 0.05 eV on a centre and 1 point on a share nine times in ten, but another choice of orbitals often changes a share by 10 to 60% of itself, and typically moves a centre by 0.1 eV, or by 0.3 for an early metal's d and 0.7 for a metal's p."}, "notes": ["Our DFT code projects the states on free atoms' orbitals, made orthogonal by Löwdin's method, and our own script averages over energy, so counts and shares are approximate.", "A shell's centre is the mean energy of the middle 80% of its filled states, over all its element's atoms, and its marks are the means around their 10% and 90% points. Its count includes its share of the bonds, so a formally empty shell has one too.", "Energies are from the Fermi level, and states are counted down to −12 eV, or −17 for Nb 4d. A shell may have gaps between its marks, so its centre is a mean and needn't be a level. Weight in a distant band can pull a mark far out, and the centre too.", "Densities of states are of both spins, and are converged to about 5%, except beside narrow peaks and in dips. Those at the Fermi level are averaged over about 0.1 eV, so beside a steep edge they take in its tail.", "The rest of the states lies in shells that aren't named, such as most elements' outer s, or in no orbital, as between the atoms. Most metals' empty p shells aren't projected on, so their neighbours' counts and shares take in part of that weight.", "These states are calculated without spin–orbit coupling, which would split Pt 5d."], "values": {"filled_shells": {"Nb 4d": {"electrons_per_atom": 4.1, "centre_eV": -3.46, "lower_mark_eV": -6.3, "upper_mark_eV": -0.7}, "Ru 4d": {"electrons_per_atom": 7.3, "centre_eV": -2.77, "lower_mark_eV": -5.7, "upper_mark_eV": -0.6}, "Pt 5d": {"electrons_per_atom": 8.9, "centre_eV": -3.79, "lower_mark_eV": -6.1, "upper_mark_eV": -1.3}}, "states_at_the_fermi_level_per_eV_per_atom": 0.57, "mean_states_per_eV_per_atom_in_ranges_from_the_fermi_level": {"−1.5 to 0 eV": 0.81, "−0.3 to 0 eV": 0.7, "0 to 0.3 eV": 0.5, "0 to 1.5 eV": 0.66}, "shares_at_the_fermi_level_percent": {"Pt 5d": 50, "Nb 4d": 20, "Ru 4d": 18, "the rest": 13}, "states_at_the_fermi_level_per_eV_per_atom_of_its_element": {"Nb 4d": 0.5, "Ru 4d": 0.89, "Pt 5d": 0.42}}, "structure": {"cell": {"a": 12.036, "b": 3.893, "c": 6.278, "beta": 108.85}, "sites": [["Nb", "4i", 0.4422, 0, 0.6826], ["Ru", "2a", 0, 0, 0], ["Pt", "4i", 0.103, 0, 0.6669], ["Pt", "4i", 0.2182, 0, 0.3374], ["Pt", "4i", 0.3358, 0, 0.9934]], "relaxed_in": "r²SCAN", "starting_structure": "a calculated one from the Alexandria database"}, "ground_state": {"method": "r²SCAN", "program": "our DFT code", "energy_above_hull_meV_per_atom": 71, "magnetic_order": "none"}, "notes_on_the_results": {"notes": ["Within 1.5 eV of the Fermi level the density of states, per eV and atom and averaged over about 0.1 eV, is highest (1.04) at the lower end of that range. Within 1.5 eV of the Fermi level it is lowest (0.45) at +0.50 eV."]}, "run_times": {"this_property": ["Our DFT code, r²SCAN single point with density of states (9 atoms, 600 k-points, 3,564-point k-mesh for the density of states): 44 s on 16 vCPUs (AMD EPYC)."]}}